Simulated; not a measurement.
{"formula": "Co2NbGa", "space_group": "P6_3/mmc", "property": "orbital make-up of the electronic states", "method": {"name": "r²SCAN, with Löwdin's projections of the states", "program": "our DFT code", "known_error": "In our tests on 61 crystals, our DFT code and VASP agreed within 0.05 eV on a centre and 1 point on a share nine times in ten, but another choice of orbitals often changes a share by 10 to 60% of itself, and typically moves a centre by 0.1 eV, or by 0.3 for an early metal's d and 0.7 for a metal's p."}, "notes": ["Our DFT code projects the states on free atoms' orbitals, made orthogonal by Löwdin's method, and our own script averages over energy, so counts and shares are approximate.", "A shell's centre is the mean energy of the middle 80% of its filled states, over all its element's atoms, and its marks are the means around their 10% and 90% points. Its count includes its share of the bonds, so a formally empty shell has one too.", "Energies are from the Fermi level, and states are counted down to −12 eV, or −17 for Nb 4d, Ga 4s and Ga 4p. A shell may have gaps between its marks, so its centre is a mean and needn't be a level. Weight in a distant band can pull a mark far out, and the centre too.", "Densities of states are of both spins, and are converged to about 5%, except beside narrow peaks and in dips. Those at the Fermi level are averaged over about 0.1 eV, so beside a steep edge they take in its tail.", "The rest of the states lies in shells that aren't named, such as most elements' outer s, or in no orbital, as between the atoms. Most metals' empty p shells aren't projected on, so their neighbours' counts and shares take in part of that weight.", "The remaining notes are on the crystal's structure and ground state.", "r²SCAN puts the magnetic metals Cr, Fe and Co too low in energy beside many of their compounds, so one that has been made can seem unstable, most of all where that element is among its competing phases.", "r²SCAN can give a metal moments that are too large, or that the real one lacks, and can choose the wrong order."], "caution": "The crystal's structure or ground state is in some doubt; see the notes after the results.", "values": {"filled_shells": {"Co 3d": {"electrons_per_atom": 7.8, "centre_eV": -2.41, "lower_mark_eV": -4.1, "upper_mark_eV": -0.9}, "Nb 4d": {"electrons_per_atom": 4.3, "centre_eV": -2.54, "lower_mark_eV": -5.4, "upper_mark_eV": -0.6}, "Ga 4s": {"electrons_per_atom": 1.2, "centre_eV": -7.34, "lower_mark_eV": -8.9, "upper_mark_eV": -2.9}, "Ga 4p": {"electrons_per_atom": 2.6, "centre_eV": -3.28, "lower_mark_eV": -5.8, "upper_mark_eV": -0.7}}, "states_at_the_fermi_level_per_eV_per_atom": 0.27, "mean_states_per_eV_per_atom_in_ranges_from_the_fermi_level": {"−1.5 to 0 eV": 0.95, "−0.3 to 0 eV": 0.45, "0 to 0.3 eV": 0.3, "0 to 1.5 eV": 0.61}, "shares_at_the_fermi_level_percent": {"Co 3d": 53, "Nb 4d": 31, "Ga 4p": 11, "Ga 4s": 1, "the rest": 5}, "states_at_the_fermi_level_per_eV_per_atom_of_its_element": {"Co 3d": 0.28, "Nb 4d": 0.33, "Ga 4s": 0.008, "Ga 4p": 0.12}}, "structure": {"cell": {"a": 4.047, "c": 7.678}, "sites": [["Co", "4f", "1/3", "2/3", 0.5977], ["Nb", "2c", "1/3", "2/3", 0.25], ["Ga", "2a", 0, 0, 0]], "relaxed_in": "r²SCAN", "starting_structure": "a calculated one from the Open Quantum Materials Database"}, "ground_state": {"method": "r²SCAN", "program": "our DFT code", "energy_above_hull_meV_per_atom": 122, "magnetic_order": "antiferromagnetic"}, "notes_on_the_results": {"notes": ["Within 1.5 eV of the Fermi level the density of states, per eV and atom and averaged over about 0.1 eV, is highest (1.63) at −1.45 eV. Within 1.5 eV of the Fermi level it is lowest (0.25) at +0.05 eV.", "The remaining notes are on the crystal's structure and ground state.", "The crystal lies 122 meV per atom above another structure of this formula, a measured one (COD 1524143) in space group Fm-3m.", "In its magnetic order, a distortion strains the crystal by up to 0.6%, which is averaged out in the structure that is given."]}, "run_times": {"this_property": ["Our DFT code, r²SCAN single point with density of states (16 atoms, 225 k-points, 1,440-point k-mesh for the density of states, spin-polarised): 43 s on 16 vCPUs (AMD EPYC)."]}}